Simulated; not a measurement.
{"formula": "InTi4S8", "space_group": "R-3m", "property": "relaxed structure and formation energy", "method": {"name": "r²SCAN", "program": "dft", "known_error": "On compounds other than oxides and halides in our tests, it missed measured formation enthalpies by 0.06 eV per atom and volumes by 1.6% on average. Its competing phases and elements may have used one too. Put on one zero, their energies agreed within 0.13 meV per atom in nine of ten, but about one magnetic run in fifty ended in another state."}, "notes": ["A learned potential took the relaxation's first steps, and DFT finished it. No distortion of lower symmetry was looked for, except any that an order of spins or orbitals brings, so the crystal may be unstable against one.", "The hull is built from a list of measured and predicted phases of these elements, in the same method. Most of those were relaxed by a learned potential and then loosely by DFT, which in a few left the potential's cell as it was.", "In our tests the cohesive energies of 22 transition metals missed by 0.4 eV per atom on average, and a compound carries its elements' errors in proportion.", "The states at the Fermi level are averaged over about 0.1 eV.", "A label such as Ti1 counts that element's sites, in the structure's order.", "The formation energy is relative to tetragonal In, ω-Ti (lower in r²SCAN than its usual form) and orthorhombic S₈."], "caution": "Some of these results are doubtful; see the notes after them.", "structure": {"cell": {"a": 6.843, "c": 20.576}, "sites": [["In", "3a", 0, 0, 0], ["Ti", "3b", 0, 0, 0.5], ["Ti", "9d", 0.5, 0, 0.5], ["S", "6c", 0, 0, 0.235], ["S", "18h", 0.166, 0.834, 0.0967]], "relaxed_in": "r²SCAN", "before_relaxation": {"source": "a calculated one from the Alexandria database", "space_group": "R-3m", "cell": {"a": 6.826, "c": 21.436}, "sites": [["In", "3a", 0, 0, 0], ["Ti", "3b", 0, 0, 0.5], ["Ti", "9d", 0.5, 0, 0.5], ["S", "6c", 0, 0, 0.233], ["S", "18h", 0.1665, 0.8335, 0.099]]}}, "values": {"formation_energy_eV_per_atom": -1.428, "energy_above_hull_meV_per_atom": 13, "cohesive_energy_eV_per_atom": 4.87, "band_gap_eV": 0.0, "states_at_fermi_level_per_eV_per_atom": 0.32, "unenhanced_sommerfeld_coefficient_mJ_per_K2_per_mol_of_atoms": 0.76, "density_g_per_cm3": 3.36, "volume_Å3_per_atom": 21.39, "magnetic_order": "none", "list_of_orders": [{"order": "parallel spins", "energy_meV_per_magnetic_atom": -1.8}, {"order": "no moments", "energy_meV_per_magnetic_atom": 0}], "dimensions_of_bonding": 3, "is_polar": false, "nearest_neighbours_Å": {"Ti–S": 2.43, "In–S": 2.8}, "neighbours": {"In": "6 S at 2.80 Å", "Ti1": "6 S at 2.45 Å [TiS₆ octahedron]", "Ti2": "6 S (2 at 2.43 and 4 at 2.44 Å) [TiS₆ octahedron]", "S1": "3 Ti at 2.43 Å", "S2": "3 Ti (2 at 2.44 and 1 at 2.45 Å) and 1 In at 2.80 Å"}, "shortest_distances_of_other_pairs_Å": {"Ti–Ti": 3.42, "In–Ti": 3.96}, "lowest_mixture_of_other_formulas": [{"formula": "Ti7S12", "space_group": "P-1", "share_of_atoms": 0.487, "formation_energy_eV_per_atom": -1.574, "structure_is_from": "the Materials Project"}, {"formula": "Ti2S3", "space_group": "Cc", "share_of_atoms": 0.321, "formation_energy_eV_per_atom": -1.641, "structure_is_by_analogy": true}, {"formula": "In2S3", "space_group": "I4_1/amd", "share_of_atoms": 0.192, "formation_energy_eV_per_atom": -0.767, "structure_is_from": "the Materials Project"}], "energy_above_that_mixture_meV_per_atom": 13}, "notes_on_the_results": {"notes": ["Through its 6 S, In shares edges with 6 Ti, and corners with 6 Ti. Through its 6 S, Ti1 shares edges with 6 Ti, and corners with 6 In. Through its 6 S, Ti2 shares edges with 2 In and 6 Ti.", "Another structure of this formula, one built by analogy with a form of GaTi₄S₈, in space group F-43m, lies 11 meV per atom below the crystal. That structure has a formation energy of −1.438 eV per atom and 20.3 Å³ per atom, and is listed with 13 atoms in its primitive cell. On its own mesh of k-points, that structure's gap is zero in r²SCAN (a full calculation may find another magnetic order, and a gap that differs by about 1 eV).", "The relaxed crystal is itself among the listed phases, one from Alexandria.", "This is the lowest state found from eight collinear starts. The list's distances and energies, per Ti, are from rougher runs with fewer k-points, on the structure relaxed from parallel spins. With the two compared states relaxed and with the full k-points, the lowest of them loses its moments."]}, "run_times": {"relaxation_and_ground_state": ["The learned potential PET-MAD, first guess at the structure, which DFT may not use (13 atoms): 9 s on 4 vCPUs (Intel Xeon).", "r²SCAN single point, 7 runs (13 atoms): from 8 s (128 k-points, light settings) to 18 s (5×5×5 k-mesh, spin-polarised, light settings) on 4 vCPUs (AMD EPYC), summing to 85 s.", "r²SCAN single point, 9 runs: from 7 s (13 atoms, 432 k-points) to 21 s (13 atoms, 432 k-points, spin-polarised) on 16 vCPUs (AMD EPYC), summing to 2.0 min.", "r²SCAN relaxation, 2 runs (13 atoms, 196 k-points, spin-polarised, 6 steps): 18 to 21 s each on 16 vCPUs (AMD EPYC).", "r²SCAN single point with band energies (13 atoms, 196 k-points, bands at 94 k-points): 9 s on 16 vCPUs (AMD EPYC).", "Together these used 51 vCPU-minutes."]}}